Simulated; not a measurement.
{"material": "amorphous Ti₀.₈La₀.₂O₁.₉ on monolayer MoS₂", "family": "amorphous insulators on monolayer channels", "design": {"channel": "MoS2", "host": "Ti", "guest": "La", "share": 0.2, "nitrogen": 0}, "what": "one periodic stack of amorphous Ti₀.₈La₀.₂O₁.₉ and monolayer MoS₂, with two interfaces", "formula": "La8Mo12Ti32H8O80S24", "method": "A stack is periodic, with one perfect trigonal prismatic sheet of 12 formula units between the two faces of a film of the insulator. The film was melted and quenched alone by the learned potential PET-MAD, with every mass set to 25 u, and four hydrogens on each face, which extra anions balance (two H₂O in an oxide). Restraints kept it within 21 Å, the anions apart, and each hydrogen on an anion near its face. That potential, with D3's dispersion, laid the sheet on the film and set the stack's height. Then r²SCAN+rVV10 relaxed its atoms for up to about eight steps at Γ, and r²SCAN at one other k-point lined up the sheet and the film's middle by the potentials at their atoms. The insulator's edges are medians over 6 cells of the glass alone, which PET-MAD quenched and r²SCAN relaxed. They are from PBE0 with 1/ε∞ of exact exchange, in one snapshot of PET-MAD's zero-point and 300 K vibrations. The sheet is cut from the 2H crystal, as r²SCAN+rVV10 relaxes that. Its edges are the free sheet's in HSE06, each moved as spin–orbit coupling moves r²SCAN's. The code is our DFT code, but for the crystal, the spin–orbit shifts and the glass's ε∞, which are VASP's.", "check_against_measurements": {"summary": "This method failed its check, against 20 barriers for holes by photoemission on MoS₂ and WS₂ of one or more layers. A change of insulator was 1.31 eV off (root mean square), where 0.5 was allowed and predicting no change gives 1.28. The values were 1.0 eV off, and the worst, one each of TiO₂ and ZnO, 2.5 eV. Three changes of channel on silica were 0.95 eV off, against 0.57. Six conduction edges by internal photoemission were from 0.4 eV too low to 1.4 eV too high. These figures are from before hydrogen was tethered to the anions in the melt. The channel's gap, which the barrier for electrons subtracts, is unchecked, as are the density, the permittivity and the bonds.", "properties": {}}, "caveats": ["The barriers rest on the dipoles of the film's faces, which the potential and the assumed amount of hydrogen set, and the standard errors leave that out. The potential feels no long-range field, and nothing keeps a film unpolarised. So a stack's barriers are for the film's middle, between faces whose own can differ by 2 eV. An insulator that is grown on a sheet may meet it quite differently, and its screening of the sheet's gap isn't included.", "A stack has a gap if r²SCAN gives it over 0.3 eV at its one k-point. The others are averaged in, and the mean is unsound if they are the majority.", "By our own rule, a cell is partly crystallised if its cations' strongest Bragg peak is over half a perfect crystal's. Glassy ones have 0.15 to 0.4 of it, and some lie between.", "The hybrid's gaps of these glasses can miss those of real films by about 2 eV either way. Silica's is 9.9 eV against a measured 8.9 (Afanas'ev and Stesmans, 2000).", "The quick quench leaves defects in some films, such as molecules of water, or silicon with under four anions."], "against_photoemission": "This very pair wasn't compared. In the check's TiO₂ on monolayer MoS₂, the barrier for holes is within 0.1 eV of one group's measured value. In the check's TiO₂ on multilayer MoS₂, the barrier for holes is 2.49 eV above one group's measured value. Those two groups' measurements conflict by about 2.5 eV, once the calculated change with thickness is allowed for. This design may miss by another amount.", "this_stack": {"electron_barrier_ev": 1.136, "hole_barrier_ev": 1.605, "r2scan_gap_at_one_k_point_ev": 2.079}, "mean_of_all_stacks": {"electron_barrier_ev": 1.113, "hole_barrier_ev": 1.63, "percent_with_a_gap": 100.0}, "partly_crystallised": false, "strongest_bragg_peak_of_the_cations": 0.278, "closest_pair_across_without_hydrogen": {"atoms": "S–O", "angstrom": 2.83}, "hydrogens_on_no_anion": 0, "oxygens_with_two_or_more_hydrogens": 0, "quench_ps": 13.8, "structure_from_learned_potential": {"lattice_angstrom": [[11.0, 0.0, 0.0], [-5.5, 9.526, 0.0], [0.0, 0.0, 24.799]], "sites_fractional": [["Mo", 0.1609, 0.6833, 0.0685], ["S", 0.8282, 0.3504, 0.0049], ["S", 0.8288, 0.3508, 0.1301], ["Mo", 0.3281, 0.0176, 0.0685], ["S", 0.9936, 0.6825, 0.0061], ["S", 0.9936, 0.6842, 0.1308], ["Mo", 0.1612, 0.1846, 0.0675], ["S", 0.8293, 0.8508, 0.0042], ["S", 0.8265, 0.8504, 0.1287], ["Mo", 0.3285, 0.5172, 0.0676], ["S", 0.9965, 0.1853, 0.0044], ["S", 0.9945, 0.1844, 0.1298], ["Mo", 0.4946, 0.8489, 0.0678], ["S", 0.1623, 0.5189, 0.0049], ["S", 0.1613, 0.5163, 0.1304], ["Mo", 0.4947, 0.3509, 0.0677], ["S", 0.1625, 0.0182, 0.005], ["S", 0.1611, 0.0188, 0.1304], ["Mo", 0.6604, 0.6839, 0.0665], ["S", 0.3282, 0.3506, 0.0049], ["S", 0.3279, 0.3506, 0.1305], ["Mo", 0.8295, 0.0184, 0.0665], ["S", 0.4941, 0.6832, 0.0047], ["S", 0.4951, 0.6833, 0.1304], ["Mo", 0.662, 0.1842, 0.0677], ["S", 0.3278, 0.8507, 0.0069], ["S", 0.3287, 0.8507, 0.1312], ["Mo", 0.827, 0.5167, 0.0678], ["S", 0.4949, 0.1836, 0.0058], ["S", 0.4958, 0.1849, 0.1306], ["Mo", 0.995, 0.851, 0.0676], ["S", 0.6611, 0.5167, 0.0043], ["S", 0.6607, 0.5202, 0.129], ["Mo", 0.9953, 0.3504, 0.0672], ["S", 0.6602, 0.0167, 0.0044], ["S", 0.6626, 0.0172, 0.1295], ["O", 0.4703, 0.9487, 0.6833], ["O", 0.7064, 0.4196, 0.6388], ["O", 0.1936, 0.5923, 0.8328], ["O", 0.9394, 0.3746, 0.5911], ["O", 0.6634, 0.7566, 0.3554], ["Ti", 0.3232, 0.2031, 0.4812], ["Ti", 0.7913, 0.5244, 0.4748], ["La", 0.5742, 0.9867, 0.3221], ["O", 0.6475, 0.8693, 0.2536], ["Ti", 0.2739, 0.748, 0.8762], ["O", 0.0496, 0.9551, 0.3407], ["Ti", 0.3584, 0.8864, 0.7464], ["O", 0.1862, 0.1029, 0.4219], ["O", 0.2167, 0.9408, 0.2526], ["O", 0.4341, 0.1175, 0.884], ["Ti", 0.6479, 0.8, 0.7686], ["O", 0.9104, 0.5259, 0.773], ["O", 0.1613, 0.6376, 0.6227], ["Ti", 0.9126, 0.1239, 0.81], ["O", 0.2778, 0.4109, 0.4036], ["O", 0.1875, 0.7312, 0.732], ["O", 0.6992, 0.3334, 0.4369], ["O", 0.7348, 0.4212, 0.5364], ["Ti", 0.6008, 0.6803, 0.5297], ["O", 0.7445, 0.1141, 0.6366], ["O", 0.3342, 0.5094, 0.6484], ["O", 0.2155, 0.0626, 0.5302], ["O", 0.9608, 0.5588, 0.4675], ["Ti", 0.358, 0.0529, 0.5732], ["O", 0.3918, 0.5993, 0.54], ["O", 0.9404, 0.103, 0.5489], ["O", 0.9361, 0.1644, 0.4338], ["O", 0.1471, 0.3578, 0.5883], ["O", 0.6714, 0.2285, 0.7115], ["Ti", 0.6545, 0.0251, 0.7013], ["Ti", 0.1142, 0.7811, 0.6438], ["O", 0.3005, 0.9122, 0.3891], ["O", 0.754, 0.7011, 0.7573], ["O", 0.791, 0.2064, 0.51], ["Ti", 0.3761, 0.4833, 0.7254], ["Ti", 0.2609, 0.72, 0.3762], ["La", 0.4497, 0.2297, 0.6955], ["O", 0.9461, 0.399, 0.6899], ["Ti", 0.1227, 0.4655, 0.6449], ["O", 0.781, 0.9361, 0.8186], ["O", 0.4771, 0.6383, 0.7704], ["O", 0.6761, 0.7975, 0.5877], ["O", 0.857, 0.1546, 0.8793], ["O", 0.0879, 0.2259, 0.352], ["Ti", 0.6216, 0.3678, 0.3806], ["O", 0.6383, 0.0522, 0.4142], ["O", 0.7802, 0.4802, 0.3323], ["O", 0.983, 0.344, 0.7998], ["O", 0.5291, 0.4801, 0.6971], ["O", 0.4392, 0.8036, 0.9026], ["O", 0.8206, 0.0129, 0.3352], ["O", 0.5179, 0.5936, 0.4544], ["Ti", 0.3363, 0.5253, 0.4678], ["O", 0.7106, 0.5627, 0.4112], ["La", 0.2175, 0.0209, 0.8364], ["Ti", 0.952, 0.0446, 0.3817], ["O", 0.8891, 0.8822, 0.4256], ["O", 0.1402, 0.5197, 0.3594], ["O", 0.8116, 0.134, 0.7528], ["O", 0.3899, 0.7635, 0.3298], ["Ti", 0.6979, 0.7279, 0.4209], ["Ti", 0.9843, 0.2768, 0.5364], ["O", 0.934, 0.4402, 0.2726], ["O", 0.4731, 0.2138, 0.516], ["Ti", 0.5818, 0.349, 0.5752], ["O", 0.0698, 0.7056, 0.3598], ["Ti", 0.3453, 0.4202, 0.5869], ["Ti", 0.7336, 0.3405, 0.2741], ["Ti", 0.967, 0.5104, 0.3392], ["O", 0.249, 0.9665, 0.6369], ["Ti", 0.767, 0.8452, 0.2868], ["La", 0.6423, 0.991, 0.5526], ["O", 0.3013, 0.6704, 0.4449], ["O", 0.5585, 0.5131, 0.5765], ["O", 0.5971, 0.2323, 0.3294], ["O", 0.1596, 0.8195, 0.9048], ["Ti", 0.127, 0.8831, 0.3964], ["Ti", 0.7773, 0.2059, 0.4355], ["O", 0.5514, 0.9203, 0.7733], ["O", 0.3055, 0.3078, 0.7498], ["O", 0.3364, 0.8835, 0.8254], ["O", 0.6996, 0.1616, 0.2492], ["Ti", 0.8067, 0.3131, 0.7694], ["O", 0.6864, 0.8667, 0.6999], ["Ti", 0.7957, 0.3113, 0.6443], ["O", 0.1054, 0.4046, 0.4794], ["O", 0.7617, 0.6791, 0.2658], ["Ti", 0.0948, 0.5276, 0.7717], ["O", 0.0221, 0.8244, 0.8081], ["Ti", 0.0784, 0.3524, 0.4016], ["O", 0.7685, 0.674, 0.5058], ["Ti", 0.2716, 0.2493, 0.3687], ["O", 0.6656, 0.8396, 0.4857], ["O", 0.0957, 0.8324, 0.4654], ["O", 0.189, 0.482, 0.7221], ["O", 0.0316, 0.7661, 0.5806], ["O", 0.3822, 0.9178, 0.5459], ["O", 0.089, 0.1438, 0.8033], ["O", 0.3732, 0.2766, 0.6098], ["O", 0.4391, 0.299, 0.4081], ["La", 0.1601, 0.6874, 0.5181], ["Ti", 0.9201, 0.7012, 0.7609], ["La", 0.9647, 0.9098, 0.5191], ["O", 0.2925, 0.207, 0.3019], ["O", 0.3119, 0.3483, 0.508], ["O", 0.9005, 0.3393, 0.3806], ["La", 0.7132, 0.6572, 0.6545], ["O", 0.5374, 0.1683, 0.6065], ["Ti", 0.144, 0.0299, 0.2743], ["O", 0.6921, 0.2559, 0.8223], ["O", 0.9561, 0.9761, 0.2439], ["O", 0.3283, 0.0346, 0.7524], ["O", 0.6593, 0.4131, 0.2301], ["La", 0.5881, 0.0253, 0.8626], ["O", 0.9601, 0.7441, 0.687], ["H", 0.789, 0.6367, 0.2943], ["H", 0.7584, 0.1422, 0.2261], ["H", 0.6825, 0.5113, 0.2369], ["H", 0.9388, 0.9483, 0.2064], ["H", 0.8972, 0.2539, 0.886], ["H", 0.4848, 0.211, 0.8986], ["H", 0.1701, 0.2193, 0.7797], ["H", 0.0612, 0.7602, 0.9124]]}, "structure_after_r2scan": {"lattice_angstrom": [[11.0, 0.0, 0.0], [-5.5, 9.526, 0.0], [0.0, 0.0, 24.799]], "sites_fractional": [["Mo", 0.1521, 0.714, 0.0701], ["S", 0.8183, 0.3804, 0.0064], ["S", 0.8195, 0.3793, 0.1321], ["Mo", 0.3192, 0.0469, 0.0704], ["S", 0.9842, 0.7123, 0.0074], ["S", 0.9846, 0.7137, 0.1332], ["Mo", 0.152, 0.2135, 0.0695], ["S", 0.8192, 0.8798, 0.0056], ["S", 0.8177, 0.8808, 0.1306], ["Mo", 0.3188, 0.5468, 0.0697], ["S", 0.9873, 0.215, 0.0059], ["S", 0.9843, 0.2134, 0.132], ["Mo", 0.485, 0.8788, 0.0696], ["S", 0.1534, 0.5491, 0.0062], ["S", 0.1516, 0.5464, 0.1326], ["Mo", 0.4854, 0.3805, 0.0703], ["S", 0.1535, 0.047, 0.0065], ["S", 0.1518, 0.0474, 0.1329], ["Mo", 0.6514, 0.713, 0.069], ["S", 0.3192, 0.3802, 0.0069], ["S", 0.3179, 0.3799, 0.133], ["Mo", 0.8192, 0.0477, 0.068], ["S", 0.4852, 0.7119, 0.007], ["S", 0.4854, 0.7127, 0.1328], ["Mo", 0.6519, 0.2133, 0.0694], ["S", 0.3192, 0.881, 0.0079], ["S", 0.3196, 0.8798, 0.1334], ["Mo", 0.818, 0.5465, 0.07], ["S", 0.4849, 0.2146, 0.0076], ["S", 0.4863, 0.2134, 0.1332], ["Mo", 0.9858, 0.8803, 0.0693], ["S", 0.6514, 0.5456, 0.0064], ["S", 0.6515, 0.5489, 0.1321], ["Mo", 0.9859, 0.3806, 0.0689], ["S", 0.6499, 0.0458, 0.0055], ["S", 0.6527, 0.0459, 0.1314], ["O", 0.476, 0.9371, 0.6819], ["O", 0.7108, 0.4081, 0.6381], ["O", 0.1916, 0.5826, 0.8326], ["O", 0.9437, 0.365, 0.5907], ["O", 0.66, 0.7488, 0.3569], ["Ti", 0.3334, 0.1958, 0.4801], ["Ti", 0.7993, 0.5233, 0.4746], ["La", 0.5655, 0.9893, 0.3231], ["O", 0.6323, 0.8634, 0.2555], ["Ti", 0.2677, 0.7392, 0.8753], ["O", 0.0447, 0.9436, 0.3426], ["Ti", 0.3633, 0.8773, 0.7445], ["O", 0.1994, 0.0932, 0.4205], ["O", 0.192, 0.9184, 0.2525], ["O", 0.4379, 0.1048, 0.886], ["Ti", 0.6502, 0.7874, 0.7686], ["O", 0.9136, 0.5144, 0.772], ["O", 0.1676, 0.627, 0.6217], ["Ti", 0.9109, 0.1086, 0.8108], ["O", 0.2787, 0.4003, 0.4029], ["O", 0.1923, 0.7265, 0.7279], ["O", 0.7049, 0.3343, 0.4362], ["O", 0.7416, 0.4197, 0.5357], ["Ti", 0.6003, 0.6711, 0.5304], ["O", 0.7514, 0.1042, 0.6366], ["O", 0.337, 0.497, 0.648], ["O", 0.2247, 0.0543, 0.5294], ["O", 0.9688, 0.556, 0.468], ["Ti", 0.3643, 0.0437, 0.573], ["O", 0.3917, 0.5858, 0.54], ["O", 0.941, 0.0923, 0.5461], ["O", 0.9362, 0.1599, 0.432], ["O", 0.1499, 0.3452, 0.588], ["O", 0.6763, 0.2174, 0.711], ["Ti", 0.6593, 0.0121, 0.7004], ["Ti", 0.122, 0.7718, 0.644], ["O", 0.3161, 0.9076, 0.3854], ["O", 0.7602, 0.6917, 0.7564], ["O", 0.7969, 0.2042, 0.5095], ["Ti", 0.3804, 0.4722, 0.7253], ["Ti", 0.2685, 0.7111, 0.3748], ["La", 0.4569, 0.2228, 0.6946], ["O", 0.9527, 0.3878, 0.6898], ["Ti", 0.1274, 0.4551, 0.6448], ["O", 0.7798, 0.9223, 0.8197], ["O", 0.4816, 0.626, 0.7716], ["O", 0.6791, 0.7903, 0.5871], ["O", 0.8542, 0.1405, 0.8798], ["O", 0.0892, 0.2135, 0.3521], ["Ti", 0.6298, 0.3729, 0.38], ["O", 0.6399, 0.0531, 0.4145], ["O", 0.7895, 0.4815, 0.331], ["O", 0.9866, 0.3321, 0.7997], ["O", 0.5339, 0.4719, 0.6962], ["O", 0.4286, 0.7962, 0.906], ["O", 0.814, 0.007, 0.3342], ["O", 0.5209, 0.5794, 0.4554], ["Ti", 0.3382, 0.5127, 0.4668], ["O", 0.7205, 0.5643, 0.4105], ["La", 0.2263, 0.0153, 0.8346], ["Ti", 0.9447, 0.034, 0.3807], ["O", 0.8852, 0.8816, 0.4281], ["O", 0.1454, 0.5114, 0.3574], ["O", 0.8159, 0.1219, 0.7525], ["O", 0.3976, 0.755, 0.3288], ["Ti", 0.6975, 0.7232, 0.4226], ["Ti", 0.9897, 0.2691, 0.5355], ["O", 0.9369, 0.4349, 0.2702], ["O", 0.4836, 0.2083, 0.5147], ["Ti", 0.5882, 0.3414, 0.5747], ["O", 0.0811, 0.7017, 0.3578], ["Ti", 0.3482, 0.4091, 0.5863], ["Ti", 0.7369, 0.3438, 0.2731], ["Ti", 0.9761, 0.5071, 0.3366], ["O", 0.2566, 0.9572, 0.6368], ["Ti", 0.7505, 0.8362, 0.2877], ["La", 0.6486, 0.9851, 0.5498], ["O", 0.3077, 0.6609, 0.4441], ["O", 0.5626, 0.5048, 0.576], ["O", 0.5997, 0.2364, 0.3282], ["O", 0.1538, 0.811, 0.9042], ["Ti", 0.1419, 0.881, 0.394], ["Ti", 0.7811, 0.2064, 0.4352], ["O", 0.5543, 0.9075, 0.7724], ["O", 0.3107, 0.2971, 0.7491], ["O", 0.3386, 0.8724, 0.8239], ["O", 0.703, 0.1619, 0.2508], ["Ti", 0.8084, 0.3001, 0.7691], ["O", 0.6898, 0.8539, 0.6993], ["Ti", 0.8014, 0.3005, 0.6438], ["O", 0.109, 0.3966, 0.4788], ["O", 0.7517, 0.6744, 0.2625], ["Ti", 0.0944, 0.5122, 0.7714], ["O", 0.0313, 0.8159, 0.8056], ["Ti", 0.0797, 0.3432, 0.4002], ["O", 0.7725, 0.6716, 0.5055], ["Ti", 0.275, 0.2386, 0.3678], ["O", 0.6559, 0.8278, 0.4851], ["O", 0.1061, 0.8278, 0.4621], ["O", 0.1956, 0.4752, 0.7219], ["O", 0.0413, 0.7584, 0.5797], ["O", 0.3877, 0.9086, 0.5448], ["O", 0.0904, 0.1323, 0.8048], ["O", 0.3802, 0.2668, 0.6083], ["O", 0.4461, 0.2984, 0.4067], ["La", 0.1706, 0.6796, 0.5184], ["Ti", 0.9255, 0.6913, 0.7593], ["La", 0.9748, 0.9032, 0.5194], ["O", 0.2882, 0.1872, 0.3016], ["O", 0.314, 0.3362, 0.5073], ["O", 0.9055, 0.338, 0.3797], ["La", 0.7193, 0.6528, 0.6539], ["O", 0.5442, 0.1584, 0.605], ["Ti", 0.1294, 0.016, 0.2747], ["O", 0.6955, 0.2413, 0.8222], ["O", 0.9406, 0.961, 0.2454], ["O", 0.3386, 0.0292, 0.7519], ["O", 0.6614, 0.4142, 0.228], ["La", 0.587, 0.01, 0.8627], ["O", 0.9637, 0.7349, 0.6853], ["H", 0.8025, 0.6464, 0.287], ["H", 0.7704, 0.1461, 0.2319], ["H", 0.682, 0.5121, 0.2347], ["H", 0.9188, 0.908, 0.212], ["H", 0.8953, 0.2402, 0.8863], ["H", 0.4795, 0.1901, 0.907], ["H", 0.167, 0.2067, 0.7809], ["H", 0.0534, 0.7539, 0.8996]]}, "definitions": "The barrier for holes is the channel's valence edge less the insulator's, and that for electrons is the insulator's conduction edge less the channel's. By our own rule, the glass's valence edge passes over one filled level for every 20 anions, which in oxides usually puts it 0.2 to 0.7 eV under the highest, and with nitrogen can put it further. Its conduction edge passes over up to as many empty levels that are spread over fewer than ten atoms.", "run_times": ["r²SCAN and HSE06 on the channel in our DFT code, 2 runs (3 to 12 atoms): 8 to 30 s each on 16 vCPUs (AMD EPYC, Intel Xeon).", "melt, quench and vibrations of the glass with PET-MAD, 6 runs (116 atoms): 938 to 2,749 s each on 4 vCPUs (AMD EPYC, Intel Xeon).", "r²SCAN relaxation of the glass in our DFT code, 6 runs (116 atoms): 180 to 1,814 s each on 16 vCPUs (AMD EPYC, Intel Xeon).", "levels of the glass in our DFT code, once with HSE06 and twice with dielectric-dependent PBE0, 6 runs (116 atoms): 400 to 1,444 s each on 16 vCPUs (AMD EPYC, Intel Xeon).", "melt and quench of the film with PET-MAD, 16 runs (128 atoms): 2,041 to 2,748 s each on 4 vCPUs (AMD EPYC).", "relaxation of the sheet on the film with PET-MAD and D3, 16 runs (164 atoms): 357 to 690 s each on 4 vCPUs (AMD EPYC).", "r²SCAN+rVV10 relaxation of the stack in our DFT code, 15 runs (164 atoms): 71 to 168 s each on 16 vCPUs (AMD EPYC, Intel Xeon).", "r²SCAN+rVV10 relaxation of the stack in our DFT code, with no result as it stopped with an error, 2 runs: 251 to 254 s each on 16 vCPUs (AMD EPYC)."]}